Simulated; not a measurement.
{"material": "amorphous SiO₂/largely crystalline HfO₂ with an oxide layer of 50% Ba and 50% W", "family": "dipole layers between amorphous silica and largely crystalline hafnia", "design": {"dopant": "Ba", "codopant": "W", "share": 50}, "added_cations_1e14_per_cm2": {"Ba": 3.63, "W": 3.63}, "method": "Learned potentials made this structure. NEP89 quenched the two films, and PET-MAD relaxed them, and then, with every mass set to 25 u, melted the middle of the stack at 5000 K, held it at 3200 K for 4.5 ps, cooled it to 1400 K in 9 ps and then to 100 K, and relaxed it. r²SCAN at 500 eV (PAW, Γ point, dipole correction) then relaxed it for up to 12 steps, towards 0.12 eV/Å. Atoms tagged 0 stayed where the potentials put them, and those tagged 2 moved as one body. The undoped stacks' and crystalline oxides' values were calculated beforehand in the DFT code, with the same PAW files. A threshold shift is the vacuum step of a blank, which is the same stack with a layer of HfO₂, less this stack's.", "check_against_measurements": "This method missed its check: for six elements, differences between mean shifts were 0.32 V off, where 0.25 was allowed and predicting no change gives 0.44. That supports a large change's direction, and not its size. The other quantities are unchecked. No measured shift was compared for Ba. No measured shift was compared for W.", "limits": "There is no silicon channel, gate metal or fixed charge, and the layer was put at the interface by hand. The potentials have no explicit long-range electrostatics. PET-MAD's energies favour large dipoles more than r²SCAN's do, so it probably exaggerates differences between layers. The slab's free faces can set its gap. The melt's height is fixed by an assumed volume for each oxide, which the added thickness mostly repeats.", "note": "This is one small glass. Its step scatters from glass to glass by 0.6 to 1.2 V, depending on the layer, so only the mean of many is a prediction. A state's shares are as the DFT code divides it among the atoms, and another division would give other shares.", "zero_of_the_shifts": "The blank only adds HfO₂ to HfO₂, which should shift nothing, yet its vacuum step lies 0.26 ± 0.05 V from that of the stack with no layer, for an unknown cause. So the zero of these shifts is unsure by about that much, and those from the blank were mostly more negative than the measured ones.", "threshold_shift_of_all_cells_V": {"mean": -0.804, "standard_error": 0.086, "cells": 128, "mean_from_the_stack_with_no_layer": -0.54}, "r2SCAN": {"vacuum_step_hafnia_less_silica_eV": -2.015, "slab_gap_eV": 2.677, "highest_filled_state_shares": {"Si": 0.04, "O": 0.96, "Hf": 0.0, "Ba": 0.0, "W": 0.0}, "lowest_empty_state_shares": {"Si": 0.0, "O": 0.41, "Hf": 0.1, "Ba": 0.0, "W": 0.49}, "threshold_shift_V": 0.622, "largest_force_left_eV_per_angstrom": 0.101, "dopants": {"Ba": {"effective_coordination_number": 4.99, "oxygen_bond_angstrom": 2.695, "share_of_its_oxygens_on_Si": 0.29, "share_of_its_oxygens_on_Hf": 0.24}, "W": {"effective_coordination_number": 4.03, "oxygen_bond_angstrom": 1.793, "share_of_its_oxygens_on_Si": 0.12, "share_of_its_oxygens_on_Hf": 0.41}}, "Si_O_Si_bridges": 46, "oxygens_on_one_Si": 5, "O_O_bonds": 0}, "structure_from_the_learned_potentials": {"cell_angstrom": [10.5, 10.5, 30.0], "elements": "Si O O O O O O O O O Si Si O Si O O O O O Si O O Si Si Si O O Si O O O O O Si Si Si Si O O O Si O Si O O Si O Si O O O O O O O Si Si O O Si O Si Si O O Si O O O O O Si Hf Hf O Hf Hf O O O Hf O Hf O O O O O O O O O O O Hf Hf O O O O O O O O O O O Hf O O O Hf O Hf Hf O Hf O O Hf O Hf Hf O O Hf O O Hf O O Hf Hf O Hf O O O Hf O Hf O O Hf O Ba O O W O Ba O O O O Ba O O O W Ba O O O W W O O", "tags": "010010000000111110100001100110100011110101010110101010110010011000011110111212122212222222211122112221121221121212111212122211122111212111121221111111111111111111111111", "positions_angstrom": [[1.001, 0.464, 6.138], [0.366, 9.068, 9.954], [0.733, 9.462, 5.512], [10.414, 1.648, 5.797], [2.958, 9.904, 12.428], [9.079, 9.995, 8.475], [3.467, 5.588, 7.35], [7.79, 6.24, 5.15], [2.524, 7.428, 5.525], [0.857, 7.606, 7.463], [3.625, 1.691, 6.602], [9.263, 5.832, 5.733], [9.778, 3.223, 11.453], [4.396, 10.111, 11.694], [6.783, 3.072, 12.008], [8.432, 4.887, 12.408], [8.379, 6.98, 14.039], [1.061, 4.887, 7.7], [0.84, 9.126, 13.862], [0.24, 6.236, 8.093], [2.949, 3.075, 7.088], [9.174, 3.035, 7.83], [0.988, 7.881, 5.861], [8.325, 6.47, 12.526], [2.785, 3.728, 11.111], [4.939, 6.402, 5.202], [7.831, 2.153, 5.772], [0.231, 1.945, 11.397], [0.268, 6.417, 9.686], [4.55, 7.909, 7.282], [5.15, 2.089, 9.878], [6.599, 3.22, 7.83], [0.977, 0.293, 7.744], [2.572, 4.368, 7.963], [8.187, 3.644, 11.214], [0.051, 10.383, 9.029], [0.24, 7.65, 10.724], [7.391, 9.065, 10.36], [10.41, 6.859, 5.14], [5.294, 8.782, 11.957], [3.802, 6.824, 6.317], [7.951, 2.328, 10.029], [9.294, 2.764, 6.206], [7.976, 4.67, 9.831], [5.089, 1.95, 5.934], [6.262, 7.987, 10.911], [2.816, 4.14, 9.546], [7.906, 3.385, 8.807], [10.467, 1.003, 12.649], [3.947, 0.714, 7.835], [5.098, 0.972, 12.217], [9.305, 6.053, 7.357], [0.13, 1.142, 9.992], [6.349, 5.993, 7.312], [1.534, 7.674, 11.702], [5.428, 2.403, 11.466], [7.565, 9.588, 8.806], [6.233, 4.165, 5.375], [9.439, 7.414, 11.665], [6.339, 5.727, 5.705], [6.504, 0.295, 8.58], [5.003, 0.705, 9.055], [1.994, 8.67, 12.912], [2.498, 0.951, 5.69], [7.126, 8.416, 7.787], [6.422, 2.822, 6.243], [9.533, 4.225, 5.48], [6.914, 6.888, 11.838], [5.586, 7.303, 9.611], [4.226, 3.454, 11.765], [4.303, 10.145, 10.077], [5.906, 7.376, 8.017], [1.719, 2.643, 20.796], [8.727, 2.908, 20.699], [6.996, 0.165, 17.408], [8.792, 7.06, 24.431], [5.303, 8.045, 20.636], [1.789, 8.314, 22.847], [3.504, 9.455, 21.17], [1.792, 0.339, 23.041], [3.541, 9.726, 23.33], [5.291, 8.314, 22.849], [6.889, 5.377, 19.123], [0.044, 5.91, 24.854], [3.541, 3.103, 24.802], [8.792, 5.587, 23.045], [0.042, 8.35, 24.803], [5.29, 3.063, 22.845], [7.037, 3.102, 24.801], [7.041, 8.352, 24.806], [3.543, 0.663, 24.855], [0.314, 9.53, 17.612], [3.569, 4.177, 21.191], [3.224, 1.778, 17.704], [3.542, 4.475, 23.33], [0.042, 9.724, 23.333], [0.063, 4.224, 21.16], [8.696, 9.382, 19.286], [0.042, 3.101, 24.8], [7.04, 0.662, 24.86], [1.792, 3.064, 22.845], [6.981, 9.401, 21.201], [10.422, 6.931, 20.558], [3.542, 5.912, 24.858], [5.294, 4.107, 19.219], [8.791, 8.314, 22.849], [5.293, 0.338, 23.041], [10.301, 0.247, 19.488], [1.809, 4.01, 19.268], [5.29, 5.589, 23.042], [7.045, 4.2, 21.147], [7.041, 9.725, 23.335], [10.389, 1.695, 21.022], [1.793, 7.059, 24.429], [5.342, 2.79, 20.764], [8.844, 4.452, 19.173], [6.994, 0.224, 19.47], [8.79, 0.338, 23.046], [5.125, 6.657, 19.034], [5.292, 1.81, 24.429], [7.218, 6.942, 20.423], [8.791, 1.81, 24.43], [5.291, 7.06, 24.431], [7.04, 5.913, 24.855], [1.931, 6.619, 19.099], [3.606, 0.332, 19.424], [5.241, 9.415, 19.208], [0.042, 0.662, 24.856], [1.793, 1.811, 24.428], [2.304, 9.0, 19.021], [0.125, 9.443, 21.103], [1.944, 8.024, 20.785], [7.04, 4.475, 23.33], [8.754, 1.489, 19.11], [0.042, 4.475, 23.33], [3.431, 4.886, 17.384], [7.093, 1.66, 20.992], [7.152, 5.819, 17.275], [8.776, 8.142, 20.797], [1.794, 5.589, 23.038], [0.182, 5.305, 19.375], [3.538, 8.353, 24.8], [8.791, 3.064, 22.846], [3.608, 5.332, 19.503], [10.465, 6.637, 17.622], [1.234, 0.942, 14.795], [2.333, 5.038, 12.014], [1.642, 1.032, 19.434], [2.606, 3.289, 16.93], [0.825, 3.331, 16.858], [8.754, 9.671, 13.198], [6.722, 0.263, 14.582], [2.974, 2.942, 15.264], [1.271, 5.51, 14.648], [4.084, 5.27, 14.463], [9.012, 4.954, 15.587], [3.578, 6.867, 21.008], [5.332, 1.404, 19.248], [2.358, 7.897, 16.398], [7.574, 1.02, 15.919], [5.199, 6.95, 16.259], [3.541, 1.664, 20.957], [7.419, 2.778, 15.946], [9.265, 0.597, 15.544], [2.656, 5.809, 13.656], [1.242, 7.989, 17.704], [1.786, 2.52, 11.432], [3.049, 7.614, 13.67]]}, "structure_after_r2SCAN": {"cell_angstrom": [10.5, 10.5, 30.0], "elements": "Si O O O O O O O O O Si Si O Si O O O O O Si O O Si Si Si O O Si O O O O O Si Si Si Si O O O Si O Si O O Si O Si O O O O O O O Si Si O O Si O Si Si O O Si O O O O O Si Hf Hf O Hf Hf O O O Hf O Hf O O O O O O O O O O O Hf Hf O O O O O O O O O O O Hf O O O Hf O Hf Hf O Hf O O Hf O Hf Hf O O Hf O O Hf O O Hf Hf O Hf O O O Hf O Hf O O Hf O Ba O O W O Ba O O O O Ba O O O W Ba O O O W W O O", "tags": "010010000000111110100001100110100011110101010110101010110010011000011110111212122212222222211122112221121221121212111212122211122111212111121221111111111111111111111111", "positions_angstrom": [[1.001, 0.464, 6.138], [0.351, 9.088, 9.976], [0.733, 9.462, 5.512], [10.414, 1.648, 5.797], [3.062, 9.904, 12.452], [9.079, 9.995, 8.475], [3.467, 5.588, 7.35], [7.79, 6.24, 5.15], [2.524, 7.428, 5.525], [0.857, 7.606, 7.463], [3.625, 1.691, 6.602], [9.263, 5.832, 5.733], [9.783, 3.148, 11.502], [4.487, 10.094, 11.684], [6.807, 3.112, 11.993], [8.512, 4.882, 12.395], [8.412, 6.922, 14.097], [1.061, 4.887, 7.7], [1.067, 9.081, 13.971], [0.24, 6.236, 8.093], [2.949, 3.075, 7.088], [9.174, 3.035, 7.83], [0.988, 7.881, 5.861], [8.383, 6.45, 12.559], [2.838, 3.731, 11.096], [4.939, 6.402, 5.202], [7.831, 2.153, 5.772], [0.284, 1.918, 11.374], [0.278, 6.437, 9.69], [4.55, 7.909, 7.282], [5.154, 2.085, 9.88], [6.599, 3.22, 7.83], [0.977, 0.293, 7.744], [2.572, 4.368, 7.963], [8.222, 3.641, 11.213], [0.051, 10.383, 9.021], [0.278, 7.665, 10.736], [7.438, 9.048, 10.353], [10.41, 6.859, 5.14], [5.366, 8.763, 11.951], [3.802, 6.824, 6.317], [7.96, 2.325, 10.028], [9.294, 2.764, 6.206], [8.022, 4.663, 9.831], [5.089, 1.95, 5.934], [6.334, 7.965, 10.909], [2.852, 4.136, 9.54], [7.906, 3.385, 8.807], [10.646, 0.927, 12.607], [3.947, 0.714, 7.835], [5.205, 0.945, 12.214], [9.305, 6.053, 7.357], [0.159, 1.167, 9.953], [6.349, 5.993, 7.312], [1.604, 7.724, 11.673], [5.48, 2.389, 11.459], [7.565, 9.588, 8.806], [6.233, 4.165, 5.375], [9.524, 7.407, 11.746], [6.339, 5.727, 5.705], [6.504, 0.295, 8.58], [5.008, 0.706, 9.048], [2.128, 8.629, 12.913], [2.498, 0.951, 5.69], [7.126, 8.416, 7.787], [6.422, 2.822, 6.243], [9.533, 4.225, 5.48], [6.986, 6.878, 11.854], [5.623, 7.283, 9.623], [4.248, 3.397, 11.789], [4.336, 10.136, 10.079], [5.906, 7.376, 8.017], [2.466, 2.674, 20.793], [9.48, 2.956, 20.693], [7.7, 0.293, 17.43], [9.538, 7.09, 24.432], [6.05, 8.071, 20.627], [2.535, 8.344, 22.848], [4.243, 9.48, 21.177], [2.538, 0.369, 23.042], [4.287, 9.756, 23.331], [6.037, 8.344, 22.85], [7.622, 5.422, 19.137], [0.79, 5.94, 24.855], [4.287, 3.133, 24.802], [9.538, 5.617, 23.046], [0.788, 8.38, 24.804], [6.036, 3.093, 22.846], [7.783, 3.132, 24.802], [7.787, 8.382, 24.807], [4.289, 0.693, 24.856], [1.062, 9.534, 17.645], [4.308, 4.21, 21.176], [4.048, 1.716, 17.71], [4.288, 4.505, 23.331], [0.788, 9.754, 23.334], [0.802, 4.272, 21.173], [9.44, 9.439, 19.287], [0.788, 3.131, 24.8], [7.786, 0.692, 24.861], [2.538, 3.094, 22.846], [7.738, 9.442, 21.212], [11.17, 6.986, 20.551], [4.288, 5.942, 24.858], [6.044, 4.133, 19.206], [9.537, 8.344, 22.85], [6.039, 0.368, 23.042], [11.047, 0.295, 19.485], [2.521, 4.032, 19.264], [6.036, 5.619, 23.043], [7.787, 4.249, 21.148], [7.787, 9.755, 23.336], [11.133, 1.739, 21.024], [2.539, 7.089, 24.43], [6.085, 2.828, 20.768], [9.591, 4.502, 19.176], [7.743, 0.276, 19.485], [9.536, 0.368, 23.047], [5.857, 6.673, 19.043], [6.038, 1.84, 24.43], [7.975, 7.0, 20.406], [9.537, 1.84, 24.431], [6.037, 7.09, 24.432], [7.786, 5.943, 24.856], [2.675, 6.641, 19.086], [4.357, 0.365, 19.42], [6.001, 9.45, 19.226], [0.788, 0.692, 24.856], [2.539, 1.841, 24.429], [3.09, 9.001, 19.003], [0.863, 9.492, 21.104], [2.708, 8.053, 20.787], [7.786, 4.505, 23.331], [9.506, 1.55, 19.112], [0.788, 4.505, 23.33], [4.162, 4.808, 17.346], [7.853, 1.71, 21.007], [7.89, 5.87, 17.3], [9.53, 8.202, 20.798], [2.54, 5.619, 23.039], [0.925, 5.346, 19.387], [4.284, 8.383, 24.801], [9.537, 3.094, 22.847], [4.348, 5.339, 19.466], [11.212, 6.65, 17.618], [1.74, 1.063, 14.521], [2.456, 5.068, 11.997], [2.394, 1.057, 19.447], [3.394, 3.173, 16.864], [1.625, 3.11, 16.804], [9.036, 9.643, 13.314], [7.259, 0.599, 14.636], [3.783, 2.815, 15.207], [1.814, 5.349, 14.762], [4.579, 5.277, 14.231], [9.674, 5.113, 15.631], [4.319, 6.889, 21.002], [6.084, 1.441, 19.286], [3.079, 7.892, 16.362], [8.223, 1.218, 15.966], [5.928, 6.71, 16.068], [4.284, 1.698, 20.961], [8.181, 2.984, 16.071], [9.86, 0.695, 15.528], [3.043, 5.752, 13.607], [2.0, 8.003, 17.7], [1.819, 2.547, 11.44], [3.242, 7.565, 13.564]]}, "run_times": ["melt and quench of 2 cells with the learned potential PET-MAD, 64 runs (168 atoms): 2,217 to 6,016 s each on 4 vCPUs (AMD EPYC, Intel Xeon).", "r²SCAN relaxation, 128 runs (168 atoms): 144 to 1,282 s each on 16 vCPUs (AMD EPYC, Intel Xeon).", "HSE06 single point, 4 runs (168 atoms): 447 to 1,241 s each on 16 vCPUs (AMD EPYC, Intel Xeon)."]}